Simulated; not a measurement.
{"formula": "NH4LuP2O7", "space_group": "P2_1/c", "property": "band gap", "method": {"name": "HSE06, without phonons or spin–orbit coupling, but for the values that name the coupling", "program": "dft"}, "notes": ["Coordinates of k are in the reciprocal axes of the conventional cell."], "values": {"band_gap_eV": 6.96, "gap_type": "indirect", "valence_top_at": "zone-boundary point k = (0.5, 0, 0)", "conduction_bottom_at": "Γ", "least_direct_gap_eV": 7.0, "least_direct_gap_at": "Γ", "band_gap_with_spin_orbit_eV": 6.9}, "structure": {"cell": {"a": 7.721, "b": 10.921, "c": 8.644, "beta": 107.47}, "sites": [["N", "4e", 0.1755, 0.1782, 0.0741], ["H", "4e", 0.0992, 0.2089, 0.1458], ["H", "4e", 0.1159, 0.2107, 0.9586], ["H", "4e", 0.1671, 0.0849, 0.0701], ["H", "4e", 0.3092, 0.205, 0.1236], ["Lu", "4e", 0.2384, 0.5987, 0.2581], ["P", "4e", 0.1214, 0.6028, 0.8212], ["P", "4e", 0.4295, 0.6338, 0.6968], ["O", "4e", -0.0039, 0.5059, 0.7209], ["O", "4e", 0.0683, 0.7304, 0.7476], ["O", "4e", 0.1349, 0.5997, -0.0021], ["O", "4e", 0.3153, 0.6135, 0.5229], ["O", "4e", 0.3204, 0.5705, 0.809], ["O", "4e", 0.3903, 0.0679, 0.7602], ["O", "4e", 0.4535, 0.7319, 0.2475]], "relaxed_in": "r²SCAN", "starting_structure": "a calculated one from the Materials Project"}, "ground_state": {"method": "r²SCAN", "program": "dft", "energy_above_hull_meV_per_atom": 0, "band_gap_eV": 5.79, "magnetic_order": "none"}, "notes_on_the_results": {"notes": ["The gap with spin–orbit coupling is HSE06's, less the 0.06 eV that the coupling takes from the gap in r²SCAN on this structure."], "on_the_method": {"known_error": "In our tests on 19 crystals other than halides to which it gave over 6 eV, HSE06 missed the measured gap, mostly an edge of absorption, by 0.65 eV on average, and was usually too narrow."}}, "run_times": {"this_property": ["HSE06 single point with band energies (60 atoms, 8 k-points, bands at 4 k-points): 38 s on 32 vCPUs (AMD EPYC).", "r²SCAN+SOC single point with band energies (60 atoms, 16 k-points, with a search for the band edges over many further k-points): 53 s on 16 vCPUs (AMD EPYC).", "Together these used 34 vCPU-minutes.", "Of these, the runs added for a study of the band edges with spin–orbit coupling (methods run: r²SCAN+SOC) used 14 vCPU-minutes.", "A calculation may also rest on runs that weren't added for it."]}}